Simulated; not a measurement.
{"formula": "FeRh4PdGa2", "space_group": "P4/mmm", "property": "relaxed structure and formation energy", "method": {"name": "r²SCAN", "program": "dft", "known_error": "On magnetic metals in our tests, it missed measured formation enthalpies by 0.08 eV per atom and volumes by 2% on average. Its competing phases and elements may have used any of our builds. Put on one zero, their energies agreed within 0.13 meV per atom in nine of ten, but about one magnetic run in fifty ended in another state."}, "notes": ["A learned potential took the relaxation's first steps, and DFT finished it. No distortion of lower symmetry was looked for, except any that an order of spins or orbitals brings, so the crystal may be unstable against one.", "The hull is built from a list of measured and predicted phases of these elements, in the same method. Most of those were relaxed by a learned potential and then loosely by DFT, which in a few left the potential's cell as it was.", "In our tests the cohesive energies of 22 transition metals missed by 0.4 eV per atom on average, and a compound carries its elements' errors in proportion.", "The states at the Fermi level are averaged over about 0.1 eV.", "A label such as Ga1 counts that element's sites, in the structure's order.", "Our list of phases has no other structure of this formula, so none was compared.", "r²SCAN puts the magnetic metals Cr, Fe and Co too low in energy beside many of their compounds, so one that has been made can seem unstable, most of all where that element is among its competing phases. In our tests, the formation energies of CoSb, Co₂P, Zr₂Co, HfCo₂, FeGe, FeSi and Cr₃Si lay about 0.1 to 0.2 eV per atom above measured ones, but those of Pt's alloys with Cr or Fe (CrPt₃, FePt, FePt₃ and Fe₃Pt) lay about as far below.", "r²SCAN can give a metal moments that are too large, or that the real one lacks, and can choose the wrong order."], "structure": {"cell": {"a": 4.209, "c": 6.227}, "sites": [["Fe", "1a", 0, 0, 0], ["Rh", "4i", 0, 0.5, 0.2354], ["Pd", "1d", 0.5, 0.5, 0.5], ["Ga", "1b", 0, 0, 0.5], ["Ga", "1c", 0.5, 0.5, 0]], "relaxed_in": "r²SCAN", "before_relaxation": {"source": "a calculated one from the Open Quantum Materials Database", "space_group": "P4/mmm", "cell": {"a": 4.263, "c": 6.245}, "sites": [["Fe", "1a", 0, 0, 0], ["Rh", "4i", 0, 0.5, 0.2353], ["Pd", "1d", 0.5, 0.5, 0.5], ["Ga", "1b", 0, 0, 0.5], ["Ga", "1c", 0.5, 0.5, 0]]}}, "values": {"formation_energy_eV_per_atom": -0.434, "energy_above_hull_meV_per_atom": 53, "cohesive_energy_eV_per_atom": 4.96, "band_gap_eV": 0.0, "states_at_fermi_level_per_eV_per_atom": 0.4, "unenhanced_sommerfeld_coefficient_mJ_per_K2_per_mol_of_atoms": 0.94, "density_g_per_cm3": 10.74, "volume_Å3_per_atom": 13.79, "magnetic_order": "ferromagnetic", "kind_of_order_is_decided_in_this_method": true, "net_moment_μB_per_formula_unit": 5.97, "dimensions_of_bonding": 3, "is_polar": false, "nearest_neighbours_Å": {"Fe–Rh": 2.56, "Rh–Ga": 2.56, "Rh–Pd": 2.67}, "neighbours": {"Fe": "8 Rh at 2.56 Å and 4 Ga at 2.98 Å", "Rh": "2 Fe at 2.56 Å, 4 Ga (2 at 2.56 and 2 at 2.67 Å), 2 Pd at 2.67 Å and 5 Rh (1 at 2.93 and 4 at 2.98 Å)", "Pd": "8 Rh at 2.67 Å and 4 Ga at 2.98 Å", "Ga1": "8 Rh at 2.67 Å and 4 Pd at 2.98 Å", "Ga2": "8 Rh at 2.56 Å and 4 Fe at 2.98 Å"}, "lowest_mixture_of_other_formulas": [{"formula": "Rh2FeGa", "space_group": "Fm-3m", "share_of_atoms": 0.375, "formation_energy_eV_per_atom": -0.548, "structure_is_from": "the Materials Project"}, {"formula": "FeRh4Ga3", "space_group": "P4/mmm", "share_of_atoms": 0.25, "formation_energy_eV_per_atom": -0.642, "structure_is_from": "Alexandria"}, {"formula": "Pd2Ga", "space_group": "Pnma", "share_of_atoms": 0.188, "formation_energy_eV_per_atom": -0.645, "structure_is_from": "the Materials Project"}, {"formula": "Rh", "share_of_atoms": 0.188}], "energy_above_that_mixture_meV_per_atom": 53}, "notes_on_the_results": {"notes": ["The formation energy is relative to ferromagnetic bcc Fe, fcc Rh, fcc Pd (ferromagnetic in r²SCAN, unlike the real metal; the moments lower that metal by about 10 meV per Pd atom) and α-Ga."]}, "run_times": {"relaxation_and_ground_state": ["The learned potential PET-OMat, first guess at the structure, which DFT may not use (8 atoms): 10 s on 4 vCPUs (AMD EPYC).", "r²SCAN single point, 11 runs: from 9 s (8 atoms, 96 k-points, spin-polarised) to 54 s (16 atoms, 200 k-points, spin-polarised, light settings) on 4 vCPUs (AMD EPYC), summing to 4.3 min.", "r²SCAN single point, 4 runs (spin-polarised): from 14 s (16 atoms, 250 k-points, light settings) to 34 s (16 atoms, 256 k-points, light settings) on 16 vCPUs (AMD EPYC), summing to 1.7 min.", "r²SCAN relaxation, 2 runs (spin-polarised): 12 s (8 atoms, 384 k-points, 7 steps) and 24 s (16 atoms, 243 k-points, 6 steps) on 16 vCPUs (AMD EPYC).", "r²SCAN single point with band energies (8 atoms, 810 k-points, bands at 193 k-points, spin-polarised): 14 s on 16 vCPUs (AMD EPYC).", "Together these used 59 vCPU-minutes."]}}